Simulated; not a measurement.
{"formula": "AgMg2AlTe4", "space_group": "I-42m", "property": "band gap", "method": {"name": "HSE06, without phonons or spin–orbit coupling, but for the values that name the coupling", "program": "dft", "known_error": "In our tests on 80 compounds of Cu or Ag, HSE06 missed the measured gap by 0.35 eV on average, and was usually too narrow."}, "notes": ["The change that spin–orbit coupling makes to the gap is from HSE06 made self-consistent with it."], "structure": {"cell": {"a": 6.401, "c": 12.419}, "sites": [["Ag", "2a", 0, 0, 0], ["Mg", "4d", 0, 0.5, 0.25], ["Al", "2b", 0, 0, 0.5], ["Te", "8i", 0.2379, 0.2379, 0.3795]], "relaxed_in": "r²SCAN+rVV10", "starting_structure": "a calculated one from the Alexandria database"}, "values": {"band_gap_eV": 2.68, "gap_type": "direct", "valence_top_at": "Γ", "conduction_bottom_at": "Γ", "least_direct_gap_eV": 2.68, "band_gap_with_spin_orbit_eV": 2.45, "least_direct_gap_with_spin_orbit_eV": 2.45}, "ground_state": {"method": "r²SCAN+rVV10", "program": "dft", "energy_above_hull_meV_per_atom": 6, "band_gap_eV": 2.31, "band_gap_with_spin_orbit_eV": 2.12, "magnetic_order": "none"}, "run_times": {"this_property": ["HSE06 single point with band energies, 2 runs (8 atoms): 13 s (16 k-points, bands at 1 k-point) and 54 s (75 k-points, bands at 3 k-points) on 16 vCPUs (AMD EPYC).", "HSE06+SOC single point with band energies (8 atoms, 16 k-points, bands at 1 k-point): 62 s on 16 vCPUs (AMD EPYC).", "Together these used 34 vCPU-minutes."]}}